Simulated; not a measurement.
{"formula": "Zr3TiAu4", "space_group": "P4mm", "property": "optical response and colour of a metal", "method": {"name": "r²SCAN", "program": "dft", "known_error": "In our tests on 21 metals, its reflectance near 633 nm missed the measured one by 4 percentage points in the median, but by 19 to 28 in copper, TiN and AuAl₂, and in an earlier test by 38 in VN."}, "notes": ["The spectrum is that of independent particles, without local fields or spin–orbit coupling. The free electrons' damping isn't calculated, but taken as 0.1 eV. The transitions between bands are smeared by 0.1 eV, and their lifetimes, which would smooth peaks and dips, are left out.", "A reflectance is a flat surface's at normal incidence, and the colour is that of its mirror reflection in daylight. They and ε are means over polarisations. The film is free-standing and has that mean ε, and the sunlight is AM1.5G. The sphere is far smaller than the wavelength, and a value for a range is a mean over photon energy.", "r²SCAN puts the filled d bands of Au too high, so any transitions from them begin too low, in a true metal by some tenths of an eV.", "The lowest plasmon is taken as the first energy at which ε₁ rises through zero with an ε₂ under 2, or under 5 if that zero is sharp. The strongest peak of energy loss can lie far higher. Over 8 eV ε₁ often grazes zero, so the plasmon can be many eV wide, and another zero could have counted. Its energy hasn't been tested against measurement."], "structure": {"cell": {"a": 4.945, "c": 6.279}, "sites": [["Zr", "1a", 0, 0, 0], ["Zr", "2c", 0.5, 0, 0.2995], ["Ti", "1b", 0.5, 0.5, 0.0059], ["Au", "1a", 0, 0, 0.5252], ["Au", "1b", 0.5, 0.5, 0.5332], ["Au", "2c", 0.5, 0, 0.7877]], "relaxed_in": "r²SCAN", "starting_structure": "a calculated one from the Open Quantum Materials Database"}, "values": {"unscreened_plasma_energy_of_free_electrons_eV": 3.96, "least_unscreened_plasma_energy_over_polarisations_eV": 3.44, "polarisation_of_plasmon_and_onset": "across c", "lowest_plasmon_eV": 13.32, "interband_onset_eV": null, "reflectance_percent": {"450 nm": 54, "550 nm": 54, "633 nm": 56, "650 nm": 55}, "permittivity_at_633_nm": {"ε1": 4.2, "ε2": 26}, "interband_ε2": {"0.5 eV": 8.8, "0.75 eV": 19, "1 eV": 32, "1.25 eV": 30, "1.5 eV": 24, "2 eV": 25, "3 eV": 15, "5 eV": 9.0}, "colour_CIELAB": {"L*": 79, "a*": 1, "b*": 1, "C*": 1}, "sunlight_absorbed_by_an_opaque_piece_percent": 45, "daylight_through_a_10_nm_film_percent": 19, "width_of_hyperbolic_range_eV": 0.0, "absorption_of_a_small_sphere_in_water_um2_per_um3": {"400 to 700 nm": 13, "700 to 1350 nm": 4.5}, "mean_interband_ε2_from_800_to_2500_nm": 24}, "ground_state": {"method": "r²SCAN", "program": "dft", "energy_above_hull_meV_per_atom": 41, "magnetic_order": "none"}, "notes_on_the_results": {"notes": ["The free electrons' plasma energy is 3.96 eV (4.2 across c and 3.4 along c). The plasmon is given for light polarised across c, where the crystal conducts best. That polarisation's ε₁ first rises through zero at 0.68 eV, but with an ε₂ of 23 that is too damped to count as a plasmon. The lowest zero that is sharp, or has little loss, is the plasmon at 13.32 eV.", "Up to 8 eV, the mean ε₂ of the transitions between bands has local peaks of 32 at 1.1 eV and 10 at 5.7 eV. For light polarised across c, the ε₂ of the transitions between bands is already over 1 at 0.3 eV, the lowest energy that is looked at, so no onset is given. A clear window, in which it stays under 1 just above the plasmon, is looked for only where the plasmon lies under 5 eV.", "At 633 nm, depending on the polarisation, it reflects 59% across c and 50% along c, a contrast of 8 points by the unrounded values.", "The absorption of a small sphere of it in water has no strong, clear peak between 0.5 and 5 eV, but rises to 56 μm² per μm³ by 5 eV. The sphere's plasmon needs ε₁ near −3.5 and a small ε₂.", "From 5.05 eV to 5.42 eV, ε₁ is negative for one polarisation and positive for another, and that is the widest of several such stretches. But to count as hyperbolic it has to be larger in size than ε₂ in both, and no such range is 0.05 eV wide. Within that stretch it comes nearest at 5.27 eV, where ε is −0.99 + 8.1i across c and 1.1 + 8.5i along c."]}, "run_times": {"this_property": ["r²SCAN single point with independent-particle optics (8 atoms, 392 k-points, 196-point k-mesh for the optics, 128 bands, k·p interpolation between the k-points): 67 s on 4 vCPUs (Intel Xeon)."]}}